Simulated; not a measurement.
{"formula": "MgNb2O6", "space_group": "Pbcn", "property": "dielectric response", "method": {"name": "r²SCAN perturbation theory, at 0 K", "program": "dft", "known_error": "In our tests against measurements, in r²SCAN, electronic permittivities under 5, in transition metals' compounds, were typically 10% off (4 crystals), and static ones from 20 to 40 were 16% off (20, mostly measured at room temperature)."}, "notes": ["The indices and the reflectance, at normal incidence, hold well below the gap and above the vibrations, and the polarisability is by Clausius and Mossotti's relation. A single permittivity is a mean over directions, and the single index and the reflectance follow from the mean electronic permittivity. The principal indices are listed lowest first, and the birefringence is their spread.", "Tensors have x along a and y in the plane of a and b, and a Born tensor is that of the atom at its site's listed position, with a row for each direction of the field. An element's sites are numbered in the structure's order.", "The listed frequencies are harmonic, at Γ and transverse, with each degenerate set given once. Stability away from Γ wasn't calculated.", "The remaining notes are on the crystal's structure and ground state.", "In a wide-gap oxide of Ti, V, Nb, Ta, Mo or W, the gap in r²SCAN is typically 0 to 15% below the measured edge of absorption, by our tests."], "structure": {"cell": {"a": 14.218, "b": 5.716, "c": 5.028}, "sites": [["Mg", "4c", 0, 0.1654, 0.25], ["Nb", "8d", 0.1597, 0.3161, 0.748], ["O", "8d", 0.0793, 0.1154, 0.5904], ["O", "8d", 0.0958, 0.3948, 0.0714], ["O", "8d", 0.2444, 0.3751, 0.4202]], "relaxed_in": "r²SCAN", "starting_structure": "a measured one from the Crystallography Open Database"}, "values": {"static_permittivity": 21.7, "electronic_permittivity": 4.56, "ionic_permittivity": 17.2, "refractive_index": 2.14, "principal_refractive_indices": [2.047, 2.106, 2.247], "birefringence": 0.2, "reflectance_below_the_gap": 0.131, "electronic_polarisability_Å3_per_formula_unit": 13.2, "static_permittivity_tensor": [[13.9, 0, 0], [0, 19.6, 0], [0, 0, 31.6]], "electronic_permittivity_tensor": [[4.19, 0, 0], [0, 4.44, 0], [0, 0, 5.05]], "born_charges_e": [{"site": "Mg", "mean": 2.74, "tensor": [[3.51, 0, 0.05], [0, 2.41, 0], [-0.01, 0, 2.29]]}, {"site": "Nb", "mean": 5.78, "tensor": [[4.71, 0.06, 0.29], [-0.9, 5.67, 0.73], [0.21, -0.83, 6.97]]}, {"site": "O1", "mean": -2.16, "tensor": [[-2.46, -1.05, -0.75], [-1.03, -2.28, -0.71], [-0.69, -0.46, -1.74]]}, {"site": "O2", "mean": -2.47, "tensor": [[-1.74, -0.27, 0.48], [-0.16, -2.3, -1.05], [0.65, -1.13, -3.36]]}, {"site": "O3", "mean": -2.53, "tensor": [[-2.27, 0.92, 1.05], [1.36, -2.3, -0.35], [1.36, -0.13, -3.01]]}], "infrared_active_frequencies_cm-1": [119, 136, 166, 189, 205, 218, 220, 228, 230, 237, 248, 258, 259, 269, 297, 300, 319, 342, 348, 363, 394, 402, 416, 439, 449, 454, 462, 492, 501, 526, 582, 623, 628, 713, 713, 820, 843, 878], "permittivity_that_each_adds": [0.0, 0.9, 1.68, 0.23, 0.2, 1.49, 0.0, 2.56, 0.05, 0.96, 0.39, 0.33, 1.01, 0.96, 0.18, 1.38, 0.73, 0.34, 0.1, 0.03, 0.45, 0.09, 0.02, 0.27, 0.86, 0.0, 0.07, 0.02, 0.01, 0.75, 0.24, 0.06, 0.19, 0.36, 0.1, 0.08, 0.01, 0.03], "other_optical_frequencies_cm-1": [75, 82, 94, 126, 145, 148, 151, 166, 189, 200, 203, 204, 219, 221, 223, 229, 238, 242, 264, 264, 267, 268, 278, 280, 282, 286, 297, 305, 309, 316, 316, 325, 330, 339, 347, 355, 357, 385, 397, 400, 408, 410, 411, 433, 444, 453, 455, 463, 484, 493, 508, 525, 536, 564, 568, 607, 643, 656, 681, 692, 725, 811, 827, 841, 848, 904, 907], "highest_polar_longitudinal_frequency_cm-1": 905}, "measured": ["The measured static permittivity is 21.7, by microwave dielectric measurement, on a polycrystal (quoted by Cheng et al., Journal of Electroceramics, 2007).", "A static permittivity can change greatly with temperature where a phonon is soft.", "Measured on MgNb2O6 (Pbcn): highest zone-centre phonon 906.8 cm⁻¹ (powder, doped, Raman).", "Measured: static permittivity 21 (ceramic, 298 K).", "Measured: static permittivity 21.4 (ceramic, microwave frequency)."], "ground_state": {"method": "r²SCAN", "program": "dft", "energy_above_hull_meV_per_atom": 0, "magnetic_order": "none"}, "notes_on_the_results": {"notes": ["Of the 17.2 that the ions add to the mean permittivity, 2.56 comes from the vibration at 228 cm⁻¹ (kinetic energy 65% O, 20% Nb and 15% Mg), 1.68 from that at 166 cm⁻¹ (73% Nb and 22% O) and 1.49 from that at 218 cm⁻¹ (85% O and 11% Mg). The lowest vibration that adds 0.1 or more is at 136 cm⁻¹ (88% Nb), and adds 0.90. The polar vibrations' mean frequency, weighted by what each adds and taken over inverse squares, is 238 cm⁻¹.", "The lowest optical vibration's kinetic energy is 75% Nb and 24% O, and the highest one's 87% O and 13% Nb.", "The structure's symmetry forbids piezoelectricity."]}, "run_times": {"this_property": ["r²SCAN DFPT Γ-point phonons, permittivity and Born charges with their ground state (36 atoms, 24 k-points, 96-point k-mesh for the field's response in a reduced basis): 17 min on 16 vCPUs (Intel Xeon)."]}}